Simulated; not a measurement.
{"formula": "ZnSnAs2", "space_group": "R3m", "property": "Seebeck coefficient against doping and temperature", "of": {"carriers": "holes"}, "method": {"name": "Boltzmann equation at a constant relaxation time, on r²SCAN's bands with spin–orbit coupling and without rVV10", "program": "The DFT code and BoltzTraP2 26.3.1", "known_error": "In our tests on six undoped semimetals at 300 K, it had the wrong sign in four, and missed the measured coefficients by 9 to 177 μV/K. In later tests with the DFT code on ScAs and WSi₂, whose bands overlap by over 1 eV, it had the right signs, and missed their small coefficients by up to 7 μV/K. In our tests on 18 doped crystals with gaps under 1 eV in r²SCAN, it missed 76 measured coefficients by 24 μV/K in the median, and nine in ten by under 100."}, "notes": ["BoltzTraP2 interpolated the bands from 516 k-points that symmetry leaves distinct, and misses further points near the edges by about 2 meV.", "The undoped values hang on the gap, and the coefficient above all on the assumption that electrons and holes have the same relaxation time.", "Each mass is that of one parabolic band with as many holes and the same conductivity or Seebeck coefficient. Those are of the holes alone, and count the undoped crystal's own among them.", "The values without an axis are for grains of all orientations side by side.", "While one sign of carrier conducts, the coefficient depends on how the relaxation time changes with energy, and not on its length. The second set of values has scattering in proportion to the density of states, which in doped crystals missed measurements by more, nearly always falling short, and sometimes had the wrong sign.", "Doping only moves the Fermi level in the static crystal's bands, which is crude at 10²¹ per cm³. Phonon drag and polarons are left out, and whether the crystal can be so doped or so heated isn't calculated."], "caution": "Some of these results are doubtful; see the notes after them.", "values": {"net_doping_per_cm3": [1e+18, 1e+19, 1e+20, 1e+21], "seebeck_coefficient_microvolt_per_K": {"300 K": [-60, 94, 97, 28], "600 K": [-91, -58, 124, 56], "900 K": [-90, -78, 53, 82]}, "seebeck_coefficient_with_scattering_by_density_of_states_microvolt_per_K": {"300 K": [-16, 28, 51, 10], "600 K": [-77, -61, 46, 22], "900 K": [-85, -80, -13, 35]}, "seebeck_coefficient_by_axis_microvolt_per_K": {"a": {"300 K": [-28, 118, 99, 29], "600 K": [-56, -21, 136, 57], "900 K": [-58, -44, 82, 82]}, "c": {"300 K": [-154, 1, 85, 24], "600 K": [-184, -167, 58, 52], "900 K": [-176, -171, -72, 79]}}, "conductivity_over_relaxation_time_1e18_per_ohm_m_s": {"300 K": [1.0, 1.2, 6.3, 49], "600 K": [4.7, 4.4, 6.8, 47], "900 K": [9.9, 9.7, 9.7, 46]}, "conductivity_over_relaxation_time_by_axis_1e18_per_ohm_m_s": {"a": {"300 K": [1.2, 1.5, 8.2, 64], "600 K": [5.1, 5.0, 8.7, 63], "900 K": [11, 11, 12, 61]}, "c": {"300 K": [0.81, 0.75, 2.5, 17], "600 K": [3.8, 3.4, 3.0, 17], "900 K": [8.1, 7.7, 5.5, 17]}}, "undoped_seebeck_coefficient_microvolt_per_K": {"300 K": -82, "600 K": -94, "900 K": -92}, "undoped_seebeck_coefficient_with_scattering_by_density_of_states_microvolt_per_K": {"300 K": -24, "600 K": -79, "900 K": -86}, "undoped_seebeck_coefficient_by_axis_microvolt_per_K": {"a": {"300 K": -50, "600 K": -60, "900 K": -60}, "c": {"300 K": -170, "600 K": -185, "900 K": -177}}, "undoped_conductivity_over_relaxation_time_1e18_per_ohm_m_s": {"300 K": 1.1, "600 K": 4.7, "900 K": 10}, "undoped_conductivity_over_relaxation_time_by_axis_1e18_per_ohm_m_s": {"a": {"300 K": 1.2, "600 K": 5.1, "900 K": 11}, "c": {"300 K": 0.84, "600 K": 3.8, "900 K": 8.2}}, "undoped_carriers_of_each_sign_per_cm3": {"300 K": 4.8e+18, "600 K": 2.3e+19, "900 K": 5.4e+19}, "fermi_level_below_the_valence_band_top_eV": {"300 K": [0.0, 0.03, 0.12, 0.4], "600 K": [0.0, 0.01, 0.1, 0.39], "900 K": [-0.01, 0.0, 0.07, 0.38]}, "conductivity_mass_in_electron_masses": {"300 K": [0.32, 0.34, 0.45, 0.58], "600 K": [0.43, 0.43, 0.47, 0.59], "900 K": [0.48, 0.49, 0.5, 0.61]}, "seebeck_mass_in_electron_masses": {"300 K": [0.53, 0.57, 0.76, 0.93], "600 K": [0.74, 0.74, 0.81, 0.95], "900 K": [0.83, 0.84, 0.86, 0.96]}, "highest_power_factor_over_relaxation_time_1e10_W_per_m_K2_s": {"300 K": 6.0, "600 K": 19, "900 K": 33}, "doping_at_that_power_factor_per_cm3": {"300 K": 1e+20, "600 K": 4e+20, "900 K": 6e+20}, "seebeck_coefficient_at_that_power_factor_microvolt_per_K": {"300 K": 95, "600 K": 96, "900 K": 102}, "with_a_coefficient_of_at_least_100_microvolt_per_K": {"highest_power_factor_over_relaxation_time_1e10_W_per_m_K2_s": {"300 K": 6.0, "600 K": 19}, "doping_at_that_power_factor_per_cm3": {"300 K": 9e+19, "600 K": 3e+20}, "seebeck_coefficient_at_that_power_factor_microvolt_per_K": {"300 K": 100, "600 K": 101}}, "gap_of_these_bands_eV": 0.02}, "structure": {"cell": {"a": 4.136, "c": 20.218}, "sites": [["Zn", "3a", 0, 0, 0], ["Sn", "3a", 0, 0, 0.4817], ["As", "3a", 0, 0, 0.355], ["As", "3a", 0, 0, 0.873]], "relaxed_in": "r²SCAN+rVV10", "starting_structure": "a calculated one from the Alexandria database"}, "ground_state": {"method": "r²SCAN+rVV10", "program": "dft", "energy_above_hull_meV_per_atom": 41, "magnetic_order": "none"}, "notes_on_the_results": {"notes": ["The undoped crystal's own electrons and holes change the coefficient by 10 μV/K or more up to 10¹⁹ per cm³ at 300 K, up to 10²⁰ at 600 K and up to 10²⁰ at 900 K, and the second set's often at heavier doping and lower temperature too. Those values, of which some even have their sign reversed, hang on the gap, and on giving electrons and holes the same relaxation time. r²SCAN usually makes a gap too narrow. HSE06 gives these bands a gap of 0.04 eV.", "The bands have a gap of 0.02 eV, against a gap or overlap of under 0.05 eV without spin–orbit coupling. A narrow gap or an overlap can change much with the method, and these results with it.", "Within 0.3 eV of their top, the valence bands have maxima at a point near k = (0, 0, 0.33) (2 valleys), at a point near k = (0, 0, 0.28) (2 valleys, in one spin–orbit branch, 0.18 eV lower) and at a point near k = (0, 0, 0.33) (2 valleys, in one spin–orbit branch, 0.20 eV lower). Here k is in the reciprocal axes of the conventional cell. Valleys with a barrier of under 15 meV between them count as one. Where the coupling parts the spins, a valley that is named for a point may lie beside it.", "If the real crystal has a gap, even HSE06 may leave it too narrow or closed, since the structure was relaxed without one, which can move the bonds that set it.", "The highest power factor is sought among the dopings of 10¹⁷ to 10²¹ per cm³ that give the coefficient the carriers' own sign, and leave the Fermi level within 0.5 eV of the gap. At 300 and 600 K its coefficient is under 100 μV/K in size, so the carriers' own conduction of heat would leave a poor thermoelectric.", "The remaining notes are on the crystal's structure and ground state.", "The crystal lies 41 meV per atom above another structure of this formula, a measured one (COD 2310651) in space group I-42d.", "The ground state's bands, in r²SCAN+rVV10, touch or overlap only slightly, and that functional can close a real gap."]}, "run_times": {"this_property": ["r²SCAN single point, 2 runs (4 atoms): 13 s (108 k-points) and 29 s (2,048 k-points) on 4 vCPUs (Intel Xeon).", "r²SCAN single point with band energies, 3 runs (4 atoms, 500 k-points): from 11 s (bands at 15 k-points) to 19 s (bands at 213 k-points) on 4 vCPUs (Intel Xeon), summing to 41 s.", "r²SCAN single point with band energies (4 atoms, 500 k-points, bands at 739 k-points): 11 s on 16 vCPUs (Intel Xeon).", "r²SCAN+SOC single point with band energies, 4 runs (4 atoms, 500 k-points): from 7 s (bands at 48 k-points) to 16 s (bands at 166 k-points) on 16 vCPUs, summing to 47 s.", "BoltzTraP2, band interpolation and Boltzmann transport (4 atoms, 10 bands, 516 irreducible k-points): 31 s on 4 vCPUs (AMD EPYC).", "BoltzTraP2, band interpolation and search for valleys (4 atoms, 10 bands, 516 irreducible k-points): 28 s on 4 vCPUs (AMD EPYC).", "Together these used 25 vCPU-minutes."]}}